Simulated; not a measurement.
{"formula": "Be2C", "space_group": "Fm-3m", "property": "point defect", "of": {"defect": "B on C's site"}, "method": {"name": "r²SCAN supercell at one k-point, searched from several starting structures in PBEsol, corrected for its size, and set against HSE06's band edges", "program": "VASP 6.6.1, with our DFT code for the band edges and the permittivity, and pydefect 0.10.1 for the correction", "known_error": "Twenty-four acceptors' levels were 0.26 eV from measured ones on average, and mostly too deep; formation energies were 0.5 eV off for Schottky and Frenkel pairs, nearly all in halides, and a like calculation of neutral oxygen vacancies was 0.8 eV off."}, "notes": ["Charges from +1 to −1 were calculated, in a supercell of 108 atoms whose images lie 9.7 Å apart. There, at one mean-value k-point, away from Γ, VASP relaxed eight defect structures with PBEsol, and then, with r²SCAN, the best at each charge that the defect held. A relaxation stops, often at its first step in the second functional, once it is predicted to gain under 4 meV more in the first or 8 meV in the second, and that gain is counted. One that runs out of steps may have up to 50 meV left. The size correction (after Kumagai and Oba) uses a static permittivity of 14.5.", "Aligned by the mean electrostatic potential, HSE06's valence-band top lies 0.45 eV below r²SCAN's, and its conduction-band bottom 0.06 eV below r²SCAN's, whose gap is 1.52 eV with the supercell's settings. Unless it is said below, a deep level stays put while those edges move, so its depth changes by that edge's shift.", "Only the nearest neighbours are listed, so longer bonds may be left out.", "The remaining notes are on the crystal's structure and ground state.", "The gap in r²SCAN is typically 20 to 30% too narrow, by our tests."], "structure": {"cell": {"a": 4.321}, "sites": [["Be", "8c", 0.25, 0.25, 0.25], ["C", "4a", 0, 0, 0]], "relaxed_in": "r²SCAN", "starting_structure": "a measured one from the Crystallography Open Database"}, "values": {"host_band_gap_eV": 1.91, "stable_charges": [0, -1], "transition_levels": [{"charges": "0/-1", "above_valence_band_eV": 0.05, "below_conduction_band_eV": 1.86, "kind": "shallow acceptor"}], "formation_energy_with_fermi_level_at_valence_band_top_eV": {"0": 1.59, "-1": 1.64}, "formation_energy_with_fermi_level_in_mid_gap_eV": 0.68, "growth_for_these_energies": {"favours_the_defect": "most", "chemical_potentials_from_elements_at_0_K_eV": {"B": -0.16, "C": -0.87}, "in_equilibrium_with": ["elemental Be", "solid BeB₂ from Alexandria"]}}, "ground_state": {"method": "r²SCAN", "program": "our DFT code", "energy_above_hull_meV_per_atom": 0, "magnetic_order": "none"}, "notes_on_the_results": {"notes": ["The level (0/−1) is shallow: no deeper state of its hole was found by a search that began in PBEsol, and a hydrogen-like model with a calculated band mass of 0.74 free-electron masses binds it by roughly 0.048 eV.", "At a charge of −1, it has 8 Be at 1.87 Å, where C had 8 Be at 1.87 Å.", "With the Fermi level less than 0.28 eV below the conduction-band bottom its energy is below zero, so it would form until it had pushed the Fermi level back."]}, "run_times": {"this_property": ["Our DFT code, r²SCAN single point (3 atoms, 432 k-points): 4 s on 4 vCPUs (AMD EPYC).", "Our DFT code, HSE06 single point with band energies (3 atoms, 432 k-points, bands at 1 k-point): 5 s on 16 vCPUs (AMD EPYC).", "Our DFT code, r²SCAN single point with band energies (3 atoms, 10×10×10 k-mesh, bands at 4 k-points): 4 s on 4 vCPUs (AMD EPYC).", "Our DFT code, r²SCAN DFPT Γ-point phonons, permittivity and Born charges with their ground state (3 atoms, 432 k-points, further k-points of its own for the field's response): 6 s on 4 vCPUs (AMD EPYC).", "pydefect, finite-size charge corrections, 7 runs: 2 to 3 s each on 4 vCPUs, summing to 15 s.", "Its runs, timed or not, include those on the perfect crystal, and any on an element, but not those behind its hull of competing phases."]}}